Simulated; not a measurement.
{"formula": "Cs4Cd2PbSn", "space_group": "Amm2", "property": "electric field gradients and quadrupole couplings", "method": {"name": "r²SCAN", "program": "dft", "known_error": "In our tests on 74 crystals, 83 quadrupole couplings of various elements lay typically 10% from the measured ones, and within 25% four times in five, though small ones can be far off."}, "notes": ["The gradients are for atoms at rest. Vzz is the tensor's principal value of largest size. A coupling is the size of eQVzz/h, for the isotope's tabulated quadrupole moment Q (Stone, IAEA, INDC(NDS)-0833, 2021). A site's number counts its element's sites in the structure's order.", "Spin–orbit coupling is left out, which can move the gradients at and beside Pb and Sn. In our tests it moved some heavy elements' by next to nothing, and Bi's in Bi₂Se₃ by over half.", "We haven't compared a gradient at Pb with measurement, so the known error doesn't cover it.", "The remaining notes are on the crystal's structure and ground state.", "Without spin–orbit coupling, the gap in r²SCAN of a compound of Pb, Bi or Po can be far wider than the real one, as it is in PbTe and Bi₂Te₃."], "caution": "Some of these results are doubtful; see the notes after them.", "values": {"sites": {"Cs1": {"Vzz_1e21_V_per_m2": -3.62, "asymmetry": 0.41, "isotope": "133Cs", "quadrupole_coupling_size_MHz": 0.3, "highest_NQR_line_MHz": 0.063}, "Cs2": {"Vzz_1e21_V_per_m2": -4.25, "asymmetry": 0.02, "isotope": "133Cs", "quadrupole_coupling_size_MHz": 0.353, "highest_NQR_line_MHz": 0.076}, "Cd": {"Vzz_1e21_V_per_m2": -23.7, "asymmetry": 0.33}, "Pb": {"Vzz_1e21_V_per_m2": 13.8, "asymmetry": 0.95}, "Sn": {"Vzz_1e21_V_per_m2": -4.96, "asymmetry": 0.82}}}, "structure": {"cell": {"a": 7.077, "b": 12.129, "c": 8.837}, "sites": [["Cs", "4d", 0, 0.1669, 0], ["Cs", "4e", 0.5, 0.1686, 0.2993], ["Cd", "4c", 0.2522, 0, 0.6533], ["Pb", "2a", 0, 0, 0.4038], ["Sn", "2b", 0.5, 0, 0.8971]], "relaxed_in": "r²SCAN", "starting_structure": "a calculated one from the Open Quantum Materials Database"}, "ground_state": {"method": "r²SCAN", "program": "dft", "energy_above_hull_meV_per_atom": 0, "magnetic_order": "none"}, "notes_on_the_results": {"notes": ["Where the asymmetry is near 1, Vzz's sign and axis say little."]}, "run_times": {"this_property": ["r²SCAN single point with electric field gradients (8 atoms, 120 k-points): 37 s on 4 vCPUs (Intel Xeon)."]}}